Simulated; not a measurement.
{"formula": "SrPd(PO4)2", "space_group": "P-3", "property": "effective masses", "method": {"name": "r²SCAN without spin–orbit coupling or phonons, as the bare bands' conductivity masses, averaged over each edge's carriers at 300 K", "program": "The DFT code and BoltzTraP2 26.3.1"}, "notes": ["A carrier's mass is the harmonic mean over directions.", "The distance to the next band is the least at one k-point, among the states within 0.1 eV of the edge.", "The remaining notes are on the crystal's structure and ground state.", "In our tests on compounds of Rh, Ir, Pd, Pt or Au with oxygen or a halogen, the gap in r²SCAN was typically 30 to 50% narrower than HSE06's, which may itself be too wide."], "caution": "Some of these results are doubtful; see the notes after them.", "values": {"electron_mass_mₑ": 19, "electron_masses_by_direction_mₑ": {"in the ab plane": 14, "along c": 44}, "electron_density_of_states_mass_mₑ": 39, "effective_density_of_conduction_states_at_300_K_per_cm3": 6.1e+21, "conduction_bottom_at": "M", "distance_to_the_next_conduction_band_eV": 0.0, "hole_mass_mₑ": 3.4, "hole_masses_by_direction_mₑ": {"in the ab plane": 4.0, "along c": 2.6}, "hole_density_of_states_mass_mₑ": 5.6, "effective_density_of_valence_states_at_300_K_per_cm3": 3.4e+20, "valence_top_at": "H", "distance_to_the_next_valence_band_eV": 0.12}, "structure": {"cell": {"a": 4.743, "c": 7.427}, "sites": [["Sr", "1a", 0, 0, 0], ["Pd", "1b", 0, 0, 0.5], ["P", "2d", "1/3", "2/3", 0.2698], ["O", "2d", "1/3", "2/3", 0.066], ["O", "6g", 0.037, 0.3401, 0.3311]], "relaxed_in": "r²SCAN", "starting_structure": "a calculated one from the Alexandria database"}, "ground_state": {"method": "r²SCAN", "program": "dft", "energy_above_hull_meV_per_atom": 20, "magnetic_order": "none"}, "notes_on_the_results": {"notes": ["The remaining notes are on the crystal's structure and ground state.", "Another structure of this formula, one built by analogy with a form of SrSnP₂O₈, in space group C2/c, lies 16 meV per atom below the crystal."], "on_the_method": {"known_error": "We have no test on bands as narrow as its electrons' and holes', whose masses depend strongly on the functional, and whose real carriers often hop as small polarons."}}, "run_times": {"this_property": ["r²SCAN single point with band energies, 3 runs (12 atoms, 75 k-points): from 8 s (bands at 1 k-point) to 15 s (bands at 20 k-points) on 4 vCPUs, summing to 33 s.", "r²SCAN single point with band energies, 3 runs (12 atoms, 75 k-points): from 7 s (bands at 303 k-points) to 11 s (bands at 320 k-points) on 16 vCPUs (AMD EPYC), summing to 28 s.", "BoltzTraP2, band interpolation and Boltzmann transport (12 atoms, 6 bands, 351 irreducible k-points): 8 s on 4 vCPUs (AMD EPYC).", "Together these used 10 vCPU-minutes."]}}